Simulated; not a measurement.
{"formula": "CaLa3Ir", "space_group": "P-1", "property": "magnetic moments under pressure", "method": {"name": "r²SCAN, from cells of slightly less and more volume with the shape and atoms relaxed, at 0 K", "program": "dft", "known_error": "In our tests of r²SCAN on three strongly magnetic metals, the net moment's fall with pressure was within 12% of the measured one in two of them, but three times too small in YFe₂, and in 29 crystals whose d ln m/d ln V was 1 or more, another meta-GGA found no magnetic order in half, and typically differed by a factor of two in the rest."}, "notes": ["The values leave out spin–orbit coupling.", "The remaining notes are on the crystal's structure and ground state.", "r²SCAN can give a metal moments that are too large, or that the real one lacks, and can choose the wrong order."], "caution": "Some of these results are doubtful; see the notes after them.", "structure": {"cell": {"a": 6.979, "b": 7.091, "c": 7.998, "alpha": 87.14, "beta": 70.24, "gamma": 79.06}, "sites": [["Ca", "2i", 0.251, 0.1185, 0.179], ["La", "2i", 0.2448, 0.6154, 0.9621], ["La", "2i", 0.2525, 0.6231, 0.4499], ["La", "2i", 0.2617, 0.1139, 0.6834], ["Ir", "2i", 0.5022, 0.2585, 0.3545]], "relaxed_in": "r²SCAN", "starting_structure": "a calculated one from the Open Quantum Materials Database"}, "values": {"log_moment_slope_with_log_volume": null, "hydrostatic_bulk_modulus_GPa": 20.7}, "ground_state": {"method": "r²SCAN", "program": "dft", "energy_above_hull_meV_per_atom": 32, "magnetic_order": "ferromagnetic"}, "notes_on_the_results": {"notes": ["With 2% less and more volume (steps of 0.02 in ln V), and the shape and atoms relaxed, in the same magnetic order, the pressure changes by +0.44 and −0.39 GPa, which is a bulk modulus of 20.7 GPa. Each 1% of volume changes a by 0.42%, b by 0.26% and c by 0.33%, and the angles too.", "The integral of the spin density's size, which is 0.24 μB per atom, changes by +0.22% when squeezed and by +2.77% when stretched. Those make no single slope, as where the spin state changes. The squeezed side alone gives a d ln m/d ln V of −0.11 and the stretched side 1.39, and neither counts as a result."]}, "run_times": {"this_property": ["r²SCAN relaxation in a fixed cell, 9 runs (10 atoms, 280 k-points, spin-polarised): from 4.2 min (3 steps) to 13 min (5 steps) on 16 vCPUs, summing to 62 min."]}}